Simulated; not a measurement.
{"formula": "Li2Co(SO4)2", "space_group": "P2_1/c", "property": "relaxed structure and formation energy", "method": {"name": "r²SCAN+U (U = 2.3 eV on Co)", "program": "dft", "known_error": "On oxides and halides with a U in our tests, it missed measured formation enthalpies by 0.03 eV per atom and volumes by 1% on average. Its competing phases and elements may have used any of our builds. Put on one zero, their energies agreed within 0.13 meV per atom in nine of ten, but about one magnetic run in fifty ended in another state."}, "notes": ["A learned potential took the relaxation's first steps, and DFT finished it. No distortion of lower symmetry was looked for, except any that an order of spins or orbitals brings, so the crystal may be unstable against one.", "The hull is built from a list of measured and predicted phases of these elements, in the same method. Most of those were relaxed by a learned potential and then loosely by DFT, which in a few left the potential's cell as it was.", "The energies of the metals with a U, and of O₂, F₂ and Cl₂, each have a shift that is fitted to measured formation enthalpies.", "A label such as O1 counts that element's sites, in the structure's order.", "The formation energy is relative to bcc Li, Co's fitted energy, orthorhombic S₈ and O₂'s fitted energy.", "Our list of phases has no other structure of this formula, so none was compared.", "In our tests on oxides, the gap in r²SCAN with a U missed measured ones by 0.5 eV on average, and was about as often too wide as too narrow.", "r²SCAN+U can choose the wrong magnetic order, or give one to a crystal that really has none."], "caution": "Some of these results are doubtful; see the notes after them.", "values": {"formation_energy_eV_per_atom": -1.865, "energy_above_hull_meV_per_atom": 0, "band_gap_eV": 3.79, "gap_is_direct": false, "least_direct_gap_eV": 3.8, "density_g_per_cm3": 2.93, "volume_Å3_per_atom": 11.54, "magnetic_order": "antiferromagnetic", "kind_of_order_is_decided_in_this_method": true, "net_moment_μB_per_formula_unit": 0.0, "dimensions_of_bonding": 3, "is_polar": false, "nearest_neighbours_Å": {"S–O": 1.46, "Li–O": 1.89, "Co–O": 2.08}, "neighbours": {"Li": "5 O at 1.89 to 2.17 Å", "Co": "6 O (2 at 2.08, 2 at 2.12 and 2 at 2.14 Å) [CoO₆ octahedron, angles 82 to 98°]", "S": "4 O (1 at 1.46, 2 at 1.48 and 1 at 1.49 Å)", "O1": "1 S at 1.46 Å and 2 Li at 1.89 and 1.95 Å", "O2, O3 and O4": "1 S at 1.48 to 1.49 Å, 1 Li at 1.97 to 2.17 Å and 1 Co at 2.08 to 2.14 Å"}, "shortest_distances_of_other_pairs_Å": {"Li–Li": 2.78, "Li–Co": 3.08}, "lowest_mixture_of_other_formulas": [{"formula": "Li2SO4", "space_group": "P2_1/c", "share_of_atoms": 0.538, "formation_energy_eV_per_atom": -2.128, "structure_is_from": "the Materials Project"}, {"formula": "CoSO4", "space_group": "Cmcm", "share_of_atoms": 0.462, "formation_energy_eV_per_atom": -1.553, "structure_is_from": "the Materials Project"}], "energy_above_that_mixture_meV_per_atom": -3}, "measured": ["Measured on Li2CoS2O8 (Pbca): volume 11.05 Å³/atom (298 K, diffraction)."], "structure": {"cell": {"a": 4.969, "b": 8.075, "c": 8.767, "beta": 121.43}, "sites": [["Li", "4e", 0.0057, 0.1342, 0.6008], ["Co", "2a", 0, 0, 0], ["S", "4e", 0.3377, 0.6966, 0.3022], ["O", "4e", 0.184, 0.5809, 0.1523], ["O", "4e", 0.2035, 0.6339, 0.7463], ["O", "4e", 0.2866, 0.6486, 0.4484], ["O", "4e", 0.318, 0.1997, 0.1267]], "relaxed_in": "r²SCAN+U (U = 2.3 eV on Co)", "before_relaxation": {"source": "a calculated one from the Materials Project", "space_group": "P2_1/c", "cell": {"a": 5.024, "b": 8.206, "c": 8.914, "beta": 121.78}, "sites": [["Li", "4e", 0.0129, 0.135, 0.6016], ["Co", "2a", 0, 0, 0], ["S", "4e", 0.3346, 0.6958, 0.3017], ["O", "4e", 0.1822, 0.5823, 0.1522], ["O", "4e", 0.2044, 0.6355, 0.7462], ["O", "4e", 0.2809, 0.6482, 0.4455], ["O", "4e", 0.3195, 0.1973, 0.124]]}}, "notes_on_the_results": {"notes": ["Through its 5 O, Li shares edges with 1 Li, 1 Co and 1 S, and corners with 1 Co and 3 S. Through its 6 O, Co shares edges with 2 Li, and corners with 2 Li and 6 S. Through its 4 O, S shares an edge with 1 Li, and corners with 3 Li and 3 Co.", "The relaxed crystal is itself among the listed phases, one from the Materials Project, and the Materials Project or the COD lists a sample in its space group.", "Occupations of the d shells' natural orbitals, out of 1 for each spin, with U = 2.3 eV on Co: Co, majority 1.00 × 3, 0.99 × 2 and minority 1.00, 0.99, 0.09 × 2, 0.03.", "The electrons with a U may settle in several states, and this is the lowest that a search found in this cell.", "The band gap is indirect, from the zone-boundary point k = (0.5, 0.5, −0.5) to the zone-boundary point k = (0, 0, 0.5). The least direct gap lies at the zone-boundary point k = (0.5, 0.5, −0.5). Here k is in the reciprocal axes of the conventional cell."]}, "run_times": {"relaxation_and_ground_state": ["The learned potential PET-OMat, first guess at the structure, which DFT may not use (26 atoms): 9 s on 4 vCPUs (AMD EPYC).", "r²SCAN+U single point, 15 runs (spin-polarised): from 8 s (26 atoms, 20 k-points, light settings) to 38 s (26 atoms, 144 k-points) on 16 vCPUs (AMD EPYC), summing to 4.0 min.", "r²SCAN+U single point, 2 runs (26 atoms, light settings): 9 s (45 k-points) and 14 s (32 k-points, spin-polarised) on 4 vCPUs (AMD EPYC).", "r²SCAN+U search for the lowest filling of the orbitals, 2 runs (26 atoms, 12 k-points, spin-polarised, light settings): 24 s to 2.6 min each on 4 vCPUs (AMD EPYC).", "r²SCAN+U relaxation (26 atoms, 36 k-points, spin-polarised, 6 steps): 21 s on 16 vCPUs (AMD EPYC).", "r²SCAN+U single point with band energies, 2 runs (26 atoms, 144 k-points, spin-polarised): 35 s (bands at 37 k-points) and 47 s (bands at 125 k-points) on 16 vCPUs (AMD EPYC).", "Together these used 1.8 vCPU-hours."]}}